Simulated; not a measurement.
{"formula": "SrHfN2", "space_group": "R-3m", "property": "point defect", "of": {"defect": "S on N's site"}, "method": {"name": "r²SCAN supercell at one k-point, searched from several starting structures in PBEsol, corrected for its size, and set against HSE06's band edges", "program": "VASP 6.6.1, with our DFT code for the band edges and the permittivity, and pydefect 0.10.1 for the correction", "known_error": "Twenty donors' levels were 0.15 eV from measured ones on average, but the seven deeper than 0.1 eV were 0.4 off and the worst 1.4; formation energies were 0.5 eV off for Schottky and Frenkel pairs, nearly all in halides, and a like calculation of neutral oxygen vacancies was 0.8 eV off."}, "notes": ["Charges from +1 to −1 were calculated, in a supercell of 64 atoms whose images lie 9.7 Å apart. There, at one mean-value k-point, away from Γ, VASP relaxed ten defect structures with PBEsol, and then, with r²SCAN, the best at each charge that the defect held. A relaxation stops, often at its first step in the second functional, once it is predicted to gain under 4 meV more in the first or 8 meV in the second, and that gain is counted. One that runs out of steps may have up to 50 meV left. The size correction (after Kumagai and Oba) uses a static permittivity of 39 to 143 by axis.", "N₂ is taken as no richer than at 1000 K and 1 bar, and all else is at 0 K.", "Only the nearest neighbours are listed, so longer bonds may be left out.", "The remaining notes are on the crystal's structure and ground state.", "A real form can lie above another if it is made at high pressure or temperature. DFT can also misrank two forms, as r²SCAN puts rutile above anatase, and hcp Co above bcc."], "caution": "Some of these results are doubtful; see the notes after them.", "structure": {"cell": {"a": 3.341, "c": 17.712}, "sites": [["Sr", "3a", 0, 0, 0], ["Hf", "3b", 0, 0, 0.5], ["N", "6c", 0, 0, 0.2328]], "relaxed_in": "r²SCAN", "starting_structure": "a calculated one from the Materials Project"}, "values": {"host_band_gap_eV": 1.19, "stable_charges": [1, 0], "transition_levels": [{"charges": "+1/0", "above_valence_band_eV": 1.19, "below_conduction_band_eV": 0.0, "kind": "shallow donor"}], "formation_energy_with_fermi_level_at_valence_band_top_eV": {"+1": 1.24, "0": 2.43}, "formation_energy_with_fermi_level_in_mid_gap_eV": 1.84, "growth_for_these_energies": {"favours_the_defect": "most", "chemical_potentials_from_elements_at_0_K_eV": {"S": -4.3, "N": -1.83}, "in_equilibrium_with": ["solid SrS from the Materials Project", "solid SrHf₂N₃ from our own calculations"]}}, "ground_state": {"method": "r²SCAN", "program": "our DFT code", "energy_above_hull_meV_per_atom": 17, "magnetic_order": "none"}, "notes_on_the_results": {"notes": ["Aligned by the mean electrostatic potential, HSE06's valence-band top lies 0.45 eV below r²SCAN's, and its conduction-band bottom 0.09 eV above r²SCAN's, whose gap is 0.65 eV with the supercell's settings. These values leave out spin–orbit coupling, which narrows the ground state's gap by 0.04 eV. Unless it is said below, a deep level stays put while those edges move, so its depth changes by that edge's shift.", "The level (+1/0) is shallow: no deeper state of its electron was found by a search that began in PBEsol, and a hydrogen-like model with a calculated band mass of 0.29 free-electron masses binds it by under 0.01 eV.", "At a charge of +1, it has 3 Hf at 2.54 Å and 3 Sr at 2.66 Å, where N had 3 Hf at 2.26 Å and 3 Sr at 2.63 Å.", "At a charge of −1 the extra electrons spread widely from each of the search's usual starting structures that settled in PBEsol, whose conduction band lies too low. So four distorted starting structures were relaxed again at a k-point where that band lies 1.23 eV higher. None gave a settled structure with those electrons localised in the gap. A DX centre isn't ruled out.", "The remaining notes are on the crystal's structure and ground state.", "The crystal lies 17 meV per atom above another structure of this formula, one from the Materials Project in space group P4/nmm.", "At its size, the gap in r²SCAN is typically 20 to 40% too narrow, by our tests, and can be under half the real one."]}, "run_times": {"this_property": ["Our DFT code, r²SCAN single point (4 atoms, 196 k-points): 7 s on 4 vCPUs (Intel Xeon).", "Our DFT code, HSE06 single point (4 atoms, 256 k-points): 21 s on 16 vCPUs (AMD EPYC).", "Our DFT code, r²SCAN single point with band energies (4 atoms, 432 k-points, bands at 4 k-points): 10 s on 4 vCPUs (Intel Xeon).", "Our DFT code, r²SCAN DFPT Γ-point phonons, permittivity and Born charges with their ground state (4 atoms, 400 k-points, 1,350-point k-mesh for the density and further k-points of its own for the field's response): 3.5 min on 4 vCPUs (AMD EPYC).", "pydefect, finite-size charge corrections, 9 runs: 2 to 3 s each on 4 vCPUs, summing to 22 s.", "Its runs, timed or not, include those on the perfect crystal, and any on an element, but not those behind its hull of competing phases."]}}